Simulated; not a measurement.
{"formula": "In7GaO12", "space_group": "C2/c", "property": "point defect", "of": {"defect": "interstitial H"}, "method": {"name": "DD-RSH-CAM supercell at one k-point, with the atoms held where r²SCAN left them after a search in PBEsol, and corrected for its size", "program": "VASP 6.6.1, with our DFT code for the band gap and the permittivities, and pydefect 0.10.1 for the correction", "known_error": "Hydrogen's levels were 0.13 eV from measured ones on average in eight semiconductors."}, "notes": ["Charges from +1 to −1 were calculated, in a supercell of 80 atoms whose images lie 10.0 Å apart. There, at one mean-value k-point, away from Γ, VASP relaxed eleven defect structures with PBEsol, and then, with r²SCAN, the best at each charge that the defect held. A relaxation stops, often at its first step in the second functional, once it is predicted to gain under 4 meV more in the first or 8 meV in the second, and that gain is counted. One that runs out of steps may have up to 50 meV left. The size correction (after Kumagai and Oba) uses a static permittivity of 10.8 to 11.0 by axis.", "VASP then ran DD-RSH-CAM on four of the defect's structures and on the perfect cell, with the atoms held. Those are the states that were stable in r²SCAN or might become so, and the hybrid hasn't tested any other charge. The valence-band top is the perfect cell's highest level, moved by r²SCAN's step from its k-point to the true top, and the gap of 3.8 eV is DD-RSH-CAM's by our DFT code. DD-RSH-CAM's share of exact exchange falls from 100% at short range to 23% at long range, which is the inverse of the crystal's electronic permittivity, and is half way between at 0.3 Å.", "Only its likeliest places were calculated, so a lower one may have been missed. Only the nearest neighbours are listed, so longer bonds may be left out.", "The remaining notes are on the crystal's structure and ground state.", "The gap of an oxide of Zn, Cd, In or tetravalent Sn in r²SCAN is often half the real one."], "caution": "Some of these results are doubtful; see the notes after them.", "values": {"host_band_gap_eV": 3.75, "stable_charges": [1, 0], "transition_levels": [{"charges": "+1/0", "above_valence_band_eV": 3.73, "below_conduction_band_eV": 0.02, "kind": "shallow donor"}]}, "structure": {"cell": {"a": 14.171, "b": 10.045, "c": 10.043, "beta": 134.84}, "sites": [["In", "4a", 0, 0, 0], ["In", "4e", 0, 0.2204, 0.25], ["In", "4e", 0, 0.7093, 0.25], ["In", "8f", 0.2148, 0.2512, 0.7178], ["In", "8f", 0.2446, 0.4973, 0.5299], ["Ga", "4b", 0, 0.5, 0], ["O", "8f", 0.0841, 0.3729, 0.4545], ["O", "8f", 0.098, 0.1341, 0.7419], ["O", "8f", 0.1269, 0.3665, 0.0392], ["O", "8f", 0.1336, 0.4155, 0.7617], ["O", "8f", 0.1346, 0.1396, 0.2293], ["O", "8f", 0.1398, 0.0983, 0.5065]], "relaxed_in": "r²SCAN", "starting_structure": "an ordered model of a disordered alloy, made by putting other elements into a structure from the Materials Project or the Crystallography Open Database and relaxing it with the learned potential PET-OMat"}, "ground_state": {"method": "r²SCAN", "program": "our DFT code", "energy_above_hull_meV_per_atom": 19, "magnetic_order": "none"}, "notes_on_the_results": {"notes": ["As the Fermi level rises through the gap, the defect's charge goes from +1 to 0. (+1/0) is shallow: no deeper state of its electron was found, and a hydrogen-like model with a calculated band mass of 0.21 free-electron masses binds it by roughly 0.024 eV. No negative state was found to be stable in the gap.", "Counting from the valence-band top, the study from r²SCAN's energies, in HSE06's gap of 2.7 eV, has (+1/0) shallow, about 0.024 eV from the conduction-band bottom by a hydrogen-like model.", "At a charge of +1, it has 1 O at 0.99 Å.", "These further numbers aren't settled. Another state at a charge of 0 isn't counted, since some of the charge is in a band. If it is counted, then by DD-RSH-CAM's own states, at +1, 0 and −1, (+1/0) lies 0.44 eV inside the conduction band. The energy of so spread an electron depends on the cell. At its one k-point, the perfect crystal's lowest empty level lies 1.01 eV above the conduction-band bottom, and the electron gains up to 0.41 eV by exchange with itself.", "A shallow level's depth isn't the hybrid's own, since the model takes its mass and permittivity from the study in r²SCAN. In our tests on nine oxides of Zn, Cd or main-group metals, DD-RSH-CAM's gap was always wider than the measured one, by 0.7 eV on average. So this gap may be too wide, and levels may lie nearer one edge or both than is given."]}, "run_times": {"this_property": ["Our DFT code, r²SCAN DFPT permittivity and Born charges with their ground state (40 atoms, 3×3×3 k-mesh, further k-points of its own for the field's response): 5.6 min on 16 vCPUs (AMD EPYC).", "Our DFT code, RPA@r²SCAN dielectric matrix at one q-point with its ground state (40 atoms, 1 k-point, 2,114 empty bands, 100 eV screening cutoff): 70 s on 16 vCPUs (AMD EPYC).", "Our DFT code, DD-RSH-CAM single point (40 atoms, 3×3×3 k-mesh): 3.0 min on 32 vCPUs (AMD EPYC).", "Our DFT code, DD-RSH-CAM's screened stand-in single point with band energies (40 atoms, 3×3×3 k-mesh, bands at 3 k-points): 3.7 min on 32 vCPUs (AMD EPYC).", "Our DFT code, r²SCAN single point (40 atoms, 24 k-points): 13 s on 4 vCPUs (AMD EPYC).", "Our DFT code, HSE06 single point with band energies (40 atoms, 3×3×3 k-mesh, bands at 3 k-points): 5.2 min on 32 vCPUs (AMD EPYC).", "Our DFT code, r²SCAN single point with band energies (40 atoms, 32 k-points, bands at 4 k-points): 14 s on 16 vCPUs (AMD EPYC).", "Our DFT code, r²SCAN DFPT Γ-point phonons, permittivity and Born charges with their ground state (40 atoms, 3×3×3 k-mesh, further k-points of its own for the field's response): 6.8 min on 16 vCPUs (AMD EPYC).", "pydefect, finite-size charge corrections, 13 runs: 1 to 3 s each on 4 vCPUs (AMD EPYC), summing to 26 s.", "Its runs, timed or not, include those on the perfect crystal, and the semilocal search for the defect's structures."]}}